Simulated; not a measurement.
{"formula": "Ge", "crystal": "Ge", "space_group": "Fd-3m", "property": "how much a point defect lowers the lattice thermal conductivity", "of": {"defect": "B between the atoms", "charge": 1, "unpaired_electrons": 0, "masses_amu": {"B": 10.8}, "1e20_per_cm3_as_percent_of_the_atoms": 0.23}, "series": ["Defects between the atoms in Ge, at a charge of +1, as scatterers of heat", "B between the atoms in Ge, at each charge, as a scatterer of heat", "B between the atoms in different crystals, at a charge of +1, as a scatterer of heat"], "method": {"programs": "VASP 6.6.1 for the forces, phono3py 4.13 for three-phonon scattering and the Boltzmann equation, FourPhonon 1.3 for four-phonon scattering, and our own scripts for the sum over the three lowest branches, isotope scattering (by Tamura's formula), relaxations, force constants and T-matrix", "steps": ["The defect's spin and starting structure were taken from a separate search of ours in VASP, among several structures. ", "It was relaxed in r²SCAN in supercells of 64 and 216 sites, and from r²SCAN's structure in HSE06 and in PBEsol in 64, each at that method's own lattice constants, in a uniform background charge. Since one k-point can distort a defect in the small supercell, r²SCAN relaxed it there with 4 symmetric ones, and the force that one alone then leaves was taken out of the other two methods' relaxations. Its distances and stretching constants are given for the large supercell in r²SCAN, and for the small one in the other two.", "In each of those, force constants were calculated for the guest and its first neighbours, and for any far-moved or spin-bearing atoms and their neighbours, by moves of ±0.02 Å, with symmetry used for equivalent atoms. In r²SCAN's small supercell that was done for the nearest 18 atoms, out to about the second neighbours, and every method takes the outer ones' part from there. HSE06 and PBEsol take the change from the small supercell to the large one from r²SCAN. Further out, to about 11 Å, the change in the force constants comes from the defect's strain and the pure crystal's third-order constants.", "Each phonon's rate of scattering is the T-matrix's, which holds to all orders for one defect in an endless crystal (after Mingo and others, 2010). It's averaged over the defect's orientations, multiplied by the concentration, and added to the phonon's other rates. A rate that is given for a frequency is a weighted mean over the phonons within about 12% of it, each scaled to it as the fourth power (or within about 20% and as the square, for the pure crystal's). So near a sharp resonance it can be far from the rate at that very frequency. Mass and bonds interfere, so their separate parts don't add up to the whole. A resonance here is a frequency at which one scattering channel's phase shift rises through an odd multiple of π/2, where that channel scatters as strongly as it can. It may be sharp or very broad, and is counted only if the shift goes on by at least 0.1π before it falls back. The shifts are found with the crystal's spectrum smoothed over about 0.2% of its highest frequency, so a resonance that needs a sharper feature of that spectrum, such as a flat band's edge, isn't counted. In 200 tests on coarser grids of frequencies and wavevectors, 96% gave the same result within 3%. In the others the lowest resonance moved by up to 60%, or was found on only one grid.", "The pure crystal was relaxed in each method, at 0 K and with no thermal expansion. HSE06's was relaxed in r²SCAN with the hybrid's change in the forces and stress added, as found in a supercell of 64 atoms.", "Its harmonic force constants come from moving each atom by ±0.02 Å, in r²SCAN in a supercell of 216 atoms. HSE06's and PBEsol's are those, plus the method's own difference from r²SCAN in 64 atoms. Each supercell has one k-point, away from Γ, and a cutoff of 420 eV. The host's Ge has its d shell in the PAW core.", "Its third- and fourth-order constants were fitted to the forces in small, randomly shaken supercells, in r²SCAN and in PBEsol. HSE06 has no fit of its own. It takes r²SCAN's, with the third order multiplied by 1.01, the ratio of the two methods' cubic forces in one shaken supercell.", "The conductivity is the lattice's alone, with three-phonon, four-phonon and natural isotope scattering, and is a mean over directions unless one is named. Relaxation times were summed over a mesh of 29,791 wavevectors, except in the three lowest branches, which our own script summed over 6,000 distinct ones that crowd towards Γ. There the three- and four-phonon rates are interpolated, with the three-phonon ones near Γ calculated on meshes two and four times as fine. For longer waves than were calculated, both are taken to fall as the square of the frequency. What the full solution of the Boltzmann equation adds to the relaxation times' result was taken from a mesh of 9,261 wavevectors, and the tunnelling between branches was added."], "known_error": "This method missed our pass mark against measurements at 300 K. For 11 impurities that give few free carriers, r²SCAN's added thermal resistivity is typically off by a factor of 1.6, either way, where the mark was 1.5. The worst three are off by 2.5 to 3, and the conductivity itself typically by 22%. Of 21 pairs of their samples that differ clearly, 15 are in the right order. A twelfth impurity gave no result. No interstitial is in that check. It's much worse for dopants that give free carriers. For five in Si, 3C-SiC and GaN, the measured added resistivity is typically four times r²SCAN's, and can be far more, probably because the carriers' own scattering is left out. So these values aren't those of a crystal with that many free carriers. The change in the force constants is cut off beyond the nearest atoms, in every method alike. Against r²SCAN's own forces for a frozen sound wave, on ten dopants, that put the bonds' part of the scattering off by about 10% in the middle of the acoustic band, and by a typical factor of 1.5 (2.7 at worst) at the lowest frequencies tested, either way. Against published calculations of 12 defects, r²SCAN's added resistivity is within 40% for nine. For three shallow dopants it's about two to four times smaller than theirs, which we haven't explained."}, "structure": {"host": {"sites_in_r²SCAN": [["Ge", "8a", 0.125, 0.125, 0.125]], "origin_choice": 2, "starting_structure": "a measured one from the Crystallography Open Database"}, "the_guest's_place_in_r²SCAN_as_fractions_of_the_cell": [0.618, 0.116, 0.616], "nearby_atoms_in_r²SCAN_in_Å_from_the_guest_with_x_along_a_and_y_in_the_plane_of_a_and_b": [["B", 0.0, 0.0, 0.0], ["Ge", -1.25, -1.23, -1.23], ["Ge", 1.24, 1.25, 1.25], ["Ge", 1.32, -1.41, 1.33], ["Ge", 1.32, 1.33, -1.41], ["Ge", -1.42, 1.32, 1.32], ["Ge", 0.04, -2.75, -2.75], ["Ge", -2.75, -2.75, 0.05], ["Ge", -2.75, 0.05, -2.75], ["Ge", 2.88, -2.8, 0.01], ["Ge", 0.0, -2.8, 2.89], ["Ge", 2.88, 0.01, -2.8], ["Ge", 0.0, 2.89, -2.8], ["Ge", -2.81, 0.01, 2.89], ["Ge", -2.81, 2.89, 0.01], ["Ge", 2.9, -0.02, 2.91], ["Ge", 2.9, 2.91, -0.02], ["Ge", -0.04, 2.91, 2.91]]}, "notes": {"on all the methods": ["These values are for this defect alone, spread at random, with no clusters or precipitates. The higher concentrations may be far more than the crystal can dissolve.", "A charged defect comes with free carriers or with other defects that balance its charge, and their own scattering is left out, as is any heat that carriers conduct. For a shallow dopant, the free carriers can scatter more than the dopant does.", "Spin–orbit coupling is left out.", "In r²SCAN, the added resistivity at 1e20 per cm³ changes by 2% without the finest mesh of wavevectors, by relaxation times, and by 0.41% if the second neighbours' own force constants come from the strain alone.", "In the small supercell, one k-point leaves a force of up to 0.21 eV/Å in r²SCAN on the structure that was relaxed with several. So the defect feels its periodic images strongly there, and the other methods' differences from r²SCAN are less sure.", "The pure crystal's band gap closes, or nearly so, at Γ in PBEsol. The supercells' k-points avoid Γ, and have a gap.", "The pure crystal's own force constants and scattering rates were calculated once beforehand, in 178 core-hours, which the runs below leave out.", "VASP prints its BRMIX warning once in a charged cell's first, rough run, since that starts from neutral atoms' density. That one is harmless."], "on PBEsol": ["Force constants that should be equal differ from their mean by up to 0.37 eV/Å², or 3.4% of a host atom's stiffness, so they are rough.", "Left free, it lost some of the symmetry of r²SCAN's structure in the small supercell, but gained under 1 meV by that. The single k-point lacks that symmetry too and is the likely cause, so it was relaxed again with the symmetry held, and that is the structure used."]}, "run_times": ["r²SCAN relaxation in VASP, 2 runs (65 to 217 atoms): 526 to 993 s each on 32 vCPUs (AMD EPYC, Intel Xeon).", "r²SCAN relaxation in VASP (65 atoms): 73 s on 16 vCPUs (AMD EPYC).", "r²SCAN force constants in VASP, 2 runs (65 atoms): 1,711 to 2,531 s each on 16 vCPUs (AMD EPYC).", "the change in the force constants, and the supercell's stability, 7 runs: 1 to 2 s each on 4 vCPUs (AMD EPYC, Intel Xeon).", "r²SCAN force constants in VASP, 5 runs (217 atoms): 980 to 1,474 s each on 32 vCPUs (AMD EPYC, Intel Xeon).", "the T-matrix, and the Boltzmann equation in phono3py, 3 runs: 295 to 549 s each on 16 vCPUs (AMD EPYC, Intel Xeon).", "the scattering's phase shifts, for any resonances, 3 runs: 77 to 89 s each on 16 vCPUs (Intel Xeon).", "HSE06 relaxation in VASP (65 atoms): 571 s on 16 vCPUs (Intel Xeon).", "HSE06 force constants in VASP, 3 runs (65 atoms): 818 to 2,464 s each on 16 vCPUs (AMD EPYC, Intel Xeon).", "PBEsol relaxation in VASP, 2 runs (65 atoms): 97 to 131 s each on 16 vCPUs (AMD EPYC).", "PBEsol force constants in VASP, 2 runs (65 atoms): 374 to 476 s each on 16 vCPUs (Intel Xeon)."]}